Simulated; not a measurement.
{"formula": "BiMgO3", "space_group": "Pnma", "property": "Bader charges", "method": {"name": "r²SCAN, with Bader's analysis of the density", "program": "our DFT code", "known_error": "In our tests on over 100 crystals, our DFT code's and VASP's mean charges of an element differed by 0.01 e in the median, and by about 0.3 e at most, in perchlorates, where our DFT code's match a calculation with all the electrons."}, "notes": ["Sites are numbered by element in the order of the structure's list, and are given only where an element's atoms differ by 0.05 e or more.", "A Bader charge is not an oxidation state: in a salt it's usually smaller, and in an alloy it also counts how the atoms share the space.", "Our own script averages the atoms' charges, and gives any maximum of the density on a bond between two like atoms of a non-metal or metalloid to those atoms.", "Electrons between the atoms, as in an electride, count as an atom's unless the density has a maximum there.", "The values leave out spin–orbit coupling."], "caution": "The crystal's structure or ground state is in some doubt; see the notes after the results.", "values": {"mean_charges_e": {"Bi": 2.17, "Mg": 1.76, "O": -1.31}, "charges_of_unlike_sites_e": {"O1": -1.27, "O2": -1.32}, "mean_basin_volumes_Å3": {"Bi": 15.0, "Mg": 4.6, "O": 13.3}}, "structure": {"cell": {"a": 5.641, "b": 7.894, "c": 5.34}, "sites": [["Bi", "4c", 0.0555, 0.25, 0.4777], ["Mg", "4a", 0, 0, 0], ["O", "4c", 0.4328, 0.25, 0.6412], ["O", "8d", 0.1881, 0.5689, 0.6846]], "relaxed_in": "r²SCAN", "starting_structure": "a calculated one from the Open Quantum Materials Database"}, "ground_state": {"method": "r²SCAN", "program": "our DFT code", "energy_above_hull_meV_per_atom": 86, "magnetic_order": "none"}, "notes_on_the_results": {"notes": ["The remaining notes are on the crystal's structure and ground state.", "By the formula's charges, its Bi has a partly filled s shell, so in the real crystal those ions may split into two valences and open a gap. In our tests BaBiO₃, SrBiO₃ and BiO₂ were metals with one Bi site, but had gaps in lower forms with two."]}, "run_times": {"this_property": ["Our DFT code, r²SCAN single point with Bader charges (20 atoms, 392 k-points): 13 s on 16 vCPUs (AMD EPYC)."]}}